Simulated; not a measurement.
{"formula": "KPb2NpO6", "space_group": "C2/m", "property": "electric field gradients and quadrupole couplings", "method": {"name": "r²SCAN", "program": "dft", "known_error": "In our tests on 74 crystals, 83 quadrupole couplings of various elements lay typically 10% from the measured ones, and within 25% four times in five, though small ones can be far off."}, "notes": ["The gradients are for atoms at rest. Vzz is the tensor's principal value of largest size. A coupling is the size of eQVzz/h, for the isotope's tabulated quadrupole moment Q (Stone, IAEA, INDC(NDS)-0833, 2021). A site's number counts its element's sites in the structure's order. The gradients are calculated with harder PAW data than usual, which can change the gradients at elements other than Np by about a tenth.", "Spin–orbit coupling is left out, which can move the gradients at and beside Pb and Np. In our tests it moved some heavy elements' by next to nothing, and Bi's in Bi₂Se₃ by over half.", "The remaining notes are on the crystal's structure and ground state.", "Where empty 5f levels set the gap, that in r²SCAN can be far narrower than a hybrid functional's, and we haven't tested it against measurement.", "With spin–orbit coupling a gap in r²SCAN is usually too narrow, so it needn't be nearer the real one than the gap without."], "caution": "Some of these results are doubtful; see the notes after them.", "structure": {"cell": {"a": 10.681, "b": 5.951, "c": 6.746, "beta": 122.19}, "sites": [["K", "2a", 0, 0, 0], ["Pb", "4i", 0.2456, 0, 0.6738], ["Np", "2d", 0, 0.5, 0.5], ["O", "4i", 0.322, 0, 0.2137], ["O", "8j", 0.0914, 0.2596, 0.3809]], "relaxed_in": "r²SCAN", "starting_structure": "a calculated one from the Alexandria database"}, "values": {"sites": {"K": {"Vzz_1e21_V_per_m2": -3.54, "asymmetry": 0.38, "isotope": "39K", "quadrupole_coupling_size_MHz": 5.16, "highest_NQR_line_MHz": 2.64}, "Pb": {"Vzz_1e21_V_per_m2": 15.5, "asymmetry": 0.95}, "Np": {"Vzz_1e21_V_per_m2": 89.6, "asymmetry": 0.53, "Vzz_axis": "towards a neighbouring O"}, "O1": {"Vzz_1e21_V_per_m2": 3.08, "asymmetry": 0.31, "isotope": "17O", "quadrupole_coupling_size_MHz": 1.9, "highest_NQR_line_MHz": 0.561}, "O2": {"Vzz_1e21_V_per_m2": -3.75, "asymmetry": 0.48, "isotope": "17O", "quadrupole_coupling_size_MHz": 2.32, "highest_NQR_line_MHz": 0.669}}}, "ground_state": {"method": "r²SCAN", "program": "dft", "energy_above_hull_meV_per_atom": 82, "magnetic_order": "none"}, "notes_on_the_results": {"notes": ["Where the asymmetry is near 1, Vzz's sign and axis say little.", "The remaining notes are on the crystal's structure and ground state.", "The crystal's relaxation began in space group P1 with 10 atoms in the primitive cell, and ended within 0.03 Å of the higher symmetry of space group C2/m."]}, "run_times": {"this_property": ["r²SCAN single point with electric field gradients (10 atoms, 240 k-points, 800 eV cutoff): 37 s on 16 vCPUs (Intel Xeon)."]}}